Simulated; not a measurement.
{"formula": "Ba3InAs3", "space_group": "Cmce", "property": "relaxed structure and formation energy", "method": {"name": "r²SCAN+rVV10", "program": "dft"}, "notes": ["A learned potential took the relaxation's first steps, and DFT finished it. No distortion of lower symmetry was looked for, except any that an order of spins or orbitals brings, so the crystal may be unstable against one.", "The hull is built from a list of measured and predicted phases of these elements, in the same method. Most of those were relaxed by a learned potential and then loosely by DFT, which in a few left the potential's cell as it was.", "A label such as Ba1 counts that element's sites, in the structure's order.", "The formation energy is relative to bcc Ba, fcc In and grey As."], "caution": "Some of these results are doubtful; see the notes after them.", "values": {"formation_energy_eV_per_atom": -1.212, "energy_above_hull_meV_per_atom": 22, "cohesive_energy_eV_per_atom": 3.86, "band_gap_eV": 0.77, "gap_is_direct": true, "least_direct_gap_eV": 0.77, "density_g_per_cm3": 5.21, "volume_Å3_per_atom": 34.21, "magnetic_order": "none", "dimensions_of_bonding": 3, "is_polar": false, "nearest_neighbours_Å": {"In–As": 2.66, "Ba–As": 3.28}, "neighbours": {"Ba1": "6 As at 3.28 to 3.82 Å and 2 In at 3.52 Å [BaAs₆ octahedron, uneven bonds, angles 68 to 106°]", "Ba2": "6 As at 3.32 to 3.68 Å and 1 In at 3.36 Å [BaAs₆ octahedron, uneven bonds, angles 74 to 100°]", "In": "4 As (2 at 2.66 and 2 at 2.70 Å) and 2 Ba at 3.36 Å [InAs₄ tetrahedron, angles 99 to 112°]", "As1": "2 In at 2.70 Å (81° apart) and 6 Ba at 3.28 to 3.82 Å", "As2": "1 In at 2.66 Å and 6 Ba at 3.32 to 3.67 Å"}, "shortest_distances_of_other_pairs_Å": {"In–In": 3.52}, "lowest_mixture_of_other_formulas": [{"formula": "Ba5As4", "space_group": "Cmce", "share_of_atoms": 0.429, "formation_energy_eV_per_atom": -1.375, "structure_is_by_analogy": true}, {"formula": "Ba3In2As4", "space_group": "C2/c", "share_of_atoms": 0.429, "formation_energy_eV_per_atom": -1.081, "structure_is_by_analogy": true}, {"formula": "BaInAs", "space_group": "Pnma", "share_of_atoms": 0.143, "formation_energy_eV_per_atom": -1.016, "structure_is_from": "OQMD"}], "energy_above_that_mixture_meV_per_atom": -14}, "measured": ["Measured on Ba3InAs3 (Pnma): volume 32.86 Å³/atom (diffraction)."], "structure": {"cell": {"a": 20.324, "b": 6.994, "c": 13.479}, "sites": [["Ba", "8f", 0, 0.1748, 0.15], ["Ba", "16g", 0.1767, 0.1857, 0.8691], ["In", "8d", 0.4134, 0, 0], ["As", "8f", 0, 0.2141, 0.3968], ["As", "16g", 0.1602, 0.2085, 0.6225]], "relaxed_in": "r²SCAN+rVV10", "before_relaxation": {"source": "a guess, made by putting other elements into another crystal's structure, and relaxing or resizing it with learned potentials", "space_group": "Cmce", "cell": {"a": 20.406, "b": 7.033, "c": 13.522}, "sites": [["Ba", "8f", 0, 0.1718, 0.1497], ["Ba", "16g", 0.1774, 0.1857, 0.8694], ["In", "8d", 0.4138, 0, 0], ["As", "8f", 0, 0.2115, 0.3972], ["As", "16g", 0.1593, 0.2061, 0.623]]}}, "notes_on_the_results": {"notes": ["Through its 6 As, Ba1 shares faces with 2 In, edges with 12 Ba, and corners with 6 Ba (Ba–As–Ba 159 to 172°) and 4 In. Through its 6 As, Ba2 shares a face with 1 In, edges with 12 Ba, and corners with 6 Ba (Ba–As–Ba 155 to 168°) and 4 In. Through its 4 As, In shares faces with 4 Ba, an edge with 1 In, and corners with 12 Ba.", "The crystal lies 22 meV per atom above another structure of this formula, a measured one (COD 8103915) in space group Pnma. That structure has a formation energy of −1.234 eV per atom and 33.3 Å³ per atom, and is listed with 28 atoms in its primitive cell. On its own mesh of k-points, that structure's gap is 0.8 eV in r²SCAN+rVV10 (a full calculation, which looks between those k-points, may find it up to 1 eV narrower, or closed).", "The relaxed crystal is itself among the listed phases, one built by analogy with a form of Ba₃AlAs₃.", "No moments survive from a start with parallel spins.", "The band gap is direct, at Γ.", "At its size, the gap in r²SCAN+rVV10 is typically 20 to 40% too narrow, by our tests, and can be under half the real one."], "on_the_method": {"known_error": "On compounds with a large volume per atom in our tests, it missed measured formation enthalpies by 0.06 eV per atom and volumes by 1.7% on average. Its competing phases and elements may have used any of our builds. Put on one zero, their energies agreed within 0.13 meV per atom in nine of ten, but about one magnetic run in fifty ended in another state."}}, "run_times": {"relaxation_and_ground_state": ["The learned potential PET-MAD, first guess at the structure, which DFT may not use (28 atoms): 10 s on 4 vCPUs (AMD EPYC).", "r²SCAN+rVV10 single point, 2 runs (28 atoms): 10 s (12 k-points, spin-polarised) and 11 s (48 k-points) on 16 vCPUs (AMD EPYC).", "r²SCAN+rVV10 relaxation (28 atoms, 24 k-points, 6 steps): 36 s on 16 vCPUs (Intel Xeon).", "r²SCAN+rVV10 single point with band energies, 2 runs (28 atoms, 45 k-points): 31 s (bands at 4 k-points) and 46 s (bands at 49 k-points) on 16 vCPUs (Intel Xeon).", "Together these used 36 vCPU-minutes."]}}